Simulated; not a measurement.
{"step": "CoCp(CO)2* → Co(CO)2* + (Cp)*", "covered_by": "Co*, 32 in the cell, or 20.5 a nm²", "abbreviations": {"Cp": "cyclopentadienyl, C5H5"}, "face": "CoSi(100)", "about": "Part of a network of reactions for the thermal atomic layer deposition of CoSi on itself. The slab was cut from the crystal at rev-vdW-DF2's lattice (a = 4.419 Å), and is 7.5 Å thick, with its lowest 50% of atoms held and Co and Si outermost. In rev-vdW-DF2 it had the lowest surface energy, by only 1 to 3%, of 29 endings of 6 low-index faces that aren't polar, each in its smallest cell, at chemical potentials midway between those of the film's equilibria with its two neighbouring solids. In rev-vdW-DF2's tests of this slab with Cl, CO and an adatom, a finer k-mesh than the energies' moved an energy of adsorption by up to 0.008 eV (0.5%), a wider cell (where the site was the same) by 0.005 eV (0.3%), and more held layers by 0.01 eV (0.7%), where the percentages are of those energies' mean size. The clean slab has no moment in rev-vdW-DF2, but r²SCAN+rVV10 has a magnetic state that is 20 meV an atom lower, which isn't used.", "method": "Plane-wave PAW DFT in our DFT code. rev-vdW-DF2 made the structures and vibrations, from starts that learned potentials proposed, and r²SCAN+rVV10, optB88-vdW and RPBE are single points on those structures. optB88-vdW is close kin to rev-vdW-DF2, so their agreement shows little. RPBE has no dispersion, so it binds large fragments too weakly, to the slab and to each other. A star marks what is adsorbed. Energies are electronic, with no zero-point energy unless they say so. PET-MAD ran with D3 dispersion. The slab is Co64Si64, with its lowest 64 atoms held, in a cell of 1.56 nm² by 25 Å, with a dipole correction. Its k-mesh is 2×2 shifted for structures and 2×2 shifted for energies, which are extrapolated from a Gaussian smearing of 0.2 eV. Each energy had a search for lower electronic states. rev-vdW-DF2's also tested for a magnet, and the other methods have spin only where it found one. In a bond or a structure the slab's atoms are marked (s) and the layer's (l), and z is from the slab's highest atom under the layer alone. Atoms count as bonded within 1.22 times the sum of their covalent radii plus 0.1 Å, and hollows of different stacking aren't told apart. Wavenumbers are with the slab held still, so by the reduced mass the stretch of a bond to one of its atoms is too low, by up to about half where that atom is much the lighter. The layer is held still too, so the stretch of a heavy atom's bond to one of its light atoms can be several times too low. The layer serves as the surface. Its atoms stay near their places in the lowest arrangement found in which all touch the slab, and none of the slab's moves by over about 1.8 Å. Each energy is taken against that layer alone. Whatever the equation names is added to the whole layer. Whether such a layer would form, or last at a process's temperature, isn't tested here. Each reactant and product is at its lowest found, in a cell of its own with the whole layer.", "the_layer_alone_in_rev-vdW-DF2": {"copies_by_their_bonds": {"Co to 1 Co and 1 Si": 16, "Co to 2 Co and 3 Si": 8, "Co to 3 Co and 2 Si": 8}, "contacts_of_bonding_length_between_copies": {"Co–Co": 96}}, "search": "The learned potential PET-MAD began 32 scans, and refined the lowest. DFT tried 2 of its lowest paths, and a lower one may exist. Moves between sites are taken to be faster than the step.", "known_errors": ["Against 15 barriers of small molecules on Ru, Rh, Ir and NiAl, derived from measurements (three are those of functionals that match molecular beams, one of them RPBE), the mean absolute error was 0.41 eV (46% of the mean size) in rev-vdW-DF2, 0.50 (55%) in r²SCAN+rVV10, 0.35 (39%) in optB88-vdW and 0.16 (18%) in RPBE. On average rev-vdW-DF2 put the 7 from the gas 0.56 eV (77%) too low, the 5 splittings on the surface 0.29 eV (31%) too low and the 3 recombinations 0.28 eV (22%) too high. In rev-vdW-DF2, 29 differences between them of over 0.2 eV (0.87 on average) were 58% off, and 86% had the right sign. So rev-vdW-DF2 missed our pass mark (0.2 eV and 25%, with differences under 50% off and 85% right in sign). RPBE met it. Trends between faces are barely tested. No measured case had a halogen, a precursor or a large ligand, or was on Mo or a silicide.", "In all 26 whole reactions that were checked against tabulated enthalpies (of metal halides, carbonyls and RuO₄), all four methods put the way from the gaseous precursor to the film too far uphill, by a mean 1.6 to 1.9 eV a molecule (47% to 57% of the mean size). Their spread doesn't show this error, and how it's shared among the steps is unknown.", "That check is of clean faces. Among spectators only two values were checked, water's binding among O on Ru and CO's barrier to burning among O on Rh (with 0.44 of a layer, against the measured 0.5), and the mean absolute error was 0.18 eV (20% of the mean size) in rev-vdW-DF2, 0.33 (37%) in r²SCAN+rVV10, 0.18 (21%) in optB88-vdW and 0.27 (30%) in RPBE. These are too few for a pass.", "A lower arrangement may exist. A fragment that is no step's reactant has seldom had such a start.", "Of 161 random states and tops on covered faces, a search twice as long from another seed found one lower by over 0.1 eV for 29 (18%), by 1.12 eV at most, and only a higher one for 25. It found one for 1 of the 2 that had none.", "In 14 random cases with no spin in the narrower cells, VASP's r²SCAN+rVV10 gave the saddles' heights over their two ends within 0.008 eV of this program's on average (1.0% of their mean size), and 0.04 eV at worst."], "outcome": "On the lowest proposed path DFT found no saddle, and its start relaxed straight to the products. The top is no stationary point: DFT relaxed it with its reacting coordinates held where PET-MAD's path was highest, and with springs on any other bond within the adsorbate that was about to part.", "in_rev-vdW-DF2": {"apart": {"CoCp(CO)2*": "Co to 5 Co; C to 1 Co (×3); C to 2 Co (×2); C to 3 Co; O to 1 Co"}, "along_the_path": {"top": {"eV_against_the_top_on_the_structures_mesh": 0.0, "parting_Co1–C2_Å": 2.51, "bonded": "Co to 5 Co; C to 1 Co (×4); C to 2 Co; C to 3 Co (×2); O to 1 Co (×2)"}, "after": {"eV_against_the_top_on_the_structures_mesh": -0.07, "parting_Co1–C2_Å": 2.94, "bonded": "Co to 5 Co; C to 1 Co (×3); C to 2 Co (×2); C to 3 Co (×2); O to 1 Co (×2)"}}, "at_the_top": {"bonds_to_the_slab_Å": {"Co1–Co(l)": [2.29, 2.31, 2.44, 2.48, 2.52], "C2–Co(l)": [2.02], "C4–Co(l)": [2.12], "C6–Co(l)": [2.08], "C8–Co(l)": [2.06], "C10–Co(l)": [2.06, 2.19], "C12–Co(l)": [1.95, 2.06, 2.35], "O13–Co(l)": [2.03], "C14–Co(l)": [1.91, 2.0, 2.21], "O15–Co(l)": [2.05]}, "own_bonds_Å": {"C2–C4": 1.46, "C4–C6": 1.42, "C6–C8": 1.49, "C2–C10": 1.49, "C8–C10": 1.5, "Co1–C12": 1.87, "C12–O13": 1.24, "Co1–C14": 2.02, "C14–O15": 1.26}, "bader_charge_e": -1.71, "bader_charges_e": {"Co1": 0.37, "C2": -0.18, "C4": -0.11, "C6": -0.12, "C8": -0.2, "C10": -0.23, "C12": 0.37, "O13": -1.07, "C14": 0.28, "O15": -1.09}, "work_function_eV": {"the_layer_alone": 5.01, "with_it": 4.76}, "moment_of_the_cell_μB": {"the_layer_alone": 54.99, "with_it": 51.18}, "wavenumbers_cm-1": "68 97 128 162 170 175 208 216 233 245 251 285 315 336 343 368 374 378 419 524 552 699 743 748 756 809 855 879 894 926 958 975 1043 1152 1173 1229 1301 1356 1372 1486 2729 2845 2947 3085 3124", "sum_of_the_atoms_moments_without_their_signs_μB": {"about": "Some moments are opposed, so a change in the cell's moment may be one of their order.", "the_layer_alone": 56.4, "with_it": 53.5}, "structure_Å": "Co1 0.00 0.00 3.18; C2 2.00 1.21 4.09; H3 1.62 0.43 4.78; C4 1.61 2.61 4.21; H5 0.72 2.94 4.74; C6 2.69 3.45 3.84; H7 2.79 4.49 4.14; C8 3.87 2.61 3.48; H9 4.84 2.86 3.97; C10 3.41 1.19 3.62; H11 4.11 0.42 4.04; C12 0.44 -1.80 3.42; O13 1.13 -2.56 4.11; C14 -1.21 1.60 2.97; O15 -1.35 2.60 3.73; Co(l) -2.05 0.11 2.12; Co(l) -0.20 1.48 1.25; Co(l) 2.06 0.88 2.10; Co(l) -1.03 -2.07 2.16; Co(l) 0.89 -0.93 1.29; Co(l) 1.44 3.22 2.19; Co(l) 3.81 2.35 1.44; Co(l) 4.41 -0.05 2.13; Co(l) 1.36 -3.17 2.19; Co(l) -2.50 2.36 1.35; Co(l) -1.04 3.95 2.23"}}, "notes": ["On the clean face's lowest proposed path DFT found no saddle, as it only rises towards the products, so there is no top to compare.", "CoCp(CO)2* is bound differently on the clean face (Co to 1 Co and 1 Si; C to 1 Co), so the two faces' values are of unlike states.", "Where a top lies below the reactants or the products, the barrier is only the rise to the higher of those."], "doubts": ["Some of these results are doubtful; see the notes after them."], "notes_on_the_results": {"doubts": ["CoCp(CO)2* has a moment, but r²SCAN+rVV10 would make the whole slab a magnet. So that method ran without spin, and its energy includes rev-vdW-DF2's change with spin, of -5.40 eV.", "CoCp(CO)2* has a moment in RPBE that differs from rev-vdW-DF2's by over 2 μB, so that energy may include the slab's own magnetism.", "CoCp(CO)2* has a pose 0.51 eV lower in rev-vdW-DF2 that counts as broken, though its Co–C distance is only 2.57 Å, so its energy depends on where a bond is taken to end.", "CoCp(CO)2* has a ring that lies on the surface, and holds its Co by only one carbon, so it's well on the way to splitting.", "In rev-vdW-DF2 3 of 4 starts of CoCp(CO)2* didn't stay as they were. The lowest of those became CoCp(CO)* + CO*, 0.51 eV below the given state, which may be short-lived.", "On PET-MAD 47 of 112 starts of CoCp(CO)2* broke up, so it may split as it lands. Its state is only the lowest that stayed whole.", "The top has a moment, but r²SCAN+rVV10 would make the whole slab a magnet. So that method ran without spin, and its energy includes rev-vdW-DF2's change with spin, of -5.29 eV.", "The top has a moment in RPBE that differs from rev-vdW-DF2's by over 2 μB, so that energy may include the slab's own magnetism.", "The layer alone has a moment, but r²SCAN+rVV10 would make the whole slab a magnet. So that method ran without spin, and its energy includes rev-vdW-DF2's change with spin, of -6.51 eV."]}, "run_times": ["a search for a fragment's layers with the learned potential PET-MAD (165 atoms): 9,446 s on 16 vCPUs (AMD EPYC).", "anneals by molecular dynamics, and relaxations with a learned potential, and not DFT (160 atoms): 124 s on one shared H100.", "relaxations with a learned potential, and not DFT (160 atoms): 2 s on one shared H100.", "rev-vdW-DF2 relaxation of a slab in our DFT code, 4 runs (160 atoms): 483 to 549 s each on 16 vCPUs (AMD EPYC).", "rev-vdW-DF2 single point on a slab in our DFT code, with a search for lower electronic states, 6 runs (160 to 175 atoms): 59 to 1,103 s each on 16 vCPUs (AMD EPYC).", "a search for a fragment's poses with the learned potential PET-MAD (175 atoms): 3,687 s on 16 vCPUs (AMD EPYC).", "a search for a step's saddles with the learned potential PET-MAD (175 atoms): 5,798 s on 16 vCPUs (Intel Xeon).", "rev-vdW-DF2 search for a saddle and its ends in our DFT code, with the learned potential PET-MAD choosing the steps (175 atoms): 15,265 s on 16 vCPUs (Intel Xeon).", "r²SCAN+rVV10 single point on a slab in our DFT code, with a search for lower electronic states, 2 runs (160 to 175 atoms): 341 to 398 s each on 16 vCPUs (AMD EPYC).", "optB88-vdW single point on a slab in our DFT code, with a search for lower electronic states, 2 runs (160 to 175 atoms): 1,031 to 3,648 s each on 16 vCPUs (AMD EPYC, Intel Xeon).", "RPBE single point on a slab in our DFT code, with a search for lower electronic states, 2 runs (160 to 175 atoms): 1,802 to 1,962 s each on 16 vCPUs (AMD EPYC, Intel Xeon).", "rev-vdW-DF2 force constants of an adsorbate by finite differences in our DFT code, 3 runs (175 atoms): 2,872 to 3,893 s each on 16 vCPUs (Intel Xeon)."]}